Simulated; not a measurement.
{"formula": "Mg4Ag3Au", "space_group": "R-3m", "property": "electric field gradients and quadrupole couplings", "method": {"name": "r²SCAN", "program": "our DFT code", "known_error": "These runs use's own PAW data, which differ from the ground state's."}, "notes": ["The gradients are for atoms at rest. Vzz is the tensor's principal value of largest size. A coupling is the size of eQVzz/h, for the isotope's tabulated quadrupole moment Q (Stone, IAEA, INDC(NDS)-0833, 2021). A site's number counts its element's sites in the structure's order.", "Spin–orbit coupling is left out, which can move the gradients at and beside Au. In our tests it moved some heavy elements' by next to nothing, and Bi's in Bi₂Se₃ by over half."], "caution": "Some of these results are doubtful; see the notes after them.", "values": {"sites": {"Mg1": {"Vzz_1e21_V_per_m2": 0.22, "asymmetry": 0.0, "isotope": "25Mg", "quadrupole_coupling_size_MHz": 1.06, "highest_NQR_line_MHz": 0.319}, "Mg2": {"Vzz_1e21_V_per_m2": -0.22, "asymmetry": 0.0, "isotope": "25Mg", "quadrupole_coupling_size_MHz": 1.04, "highest_NQR_line_MHz": 0.311}, "Ag1": {"Vzz_1e21_V_per_m2": null}, "Ag2": {"Vzz_1e21_V_per_m2": null}, "Au": {"Vzz_1e21_V_per_m2": 0.72, "asymmetry": 0.0, "Vzz_axis": "along c (towards a neighbouring Mg)", "isotope": "197Au", "quadrupole_coupling_size_MHz": 9.52, "highest_NQR_line_MHz": 4.76}}}, "structure": {"cell": {"a": 4.654, "c": 22.827}, "sites": [["Mg", "6c", 0, 0, 0.127], ["Mg", "6c", 0, 0, 0.3769], ["Ag", "3a", 0, 0, 0], ["Ag", "6c", 0, 0, 0.2524], ["Au", "3b", 0, 0, 0.5]], "relaxed_in": "r²SCAN", "starting_structure": "a calculated one from the Alexandria database"}, "ground_state": {"method": "r²SCAN", "program": "our DFT code", "energy_above_hull_meV_per_atom": 1, "magnetic_order": "none"}, "repeats": [{"of": "a calculation of field gradients", "report": ["Where the record gives no value, any figure that this repeat has for it isn't a value either.", "Electric field gradients at Au, by VASP in r²SCAN, for the crystal at rest. Vzz is the tensor's principal value of largest size, in 10²¹ V/m², and η its asymmetry. C_Q is the size of eQVzz/h, for ¹⁹⁷Au, which has spin 3/2 and Q = +547 mb. Every atom is held where it was in our DFT code's calculation of the field gradients.", "Au: Vzz = +0.83 along c (towards a neighbouring Mg) and η = 0, so ¹⁹⁷Au has C_Q = 11.0 MHz and its NQR line at 5.48 MHz. A coarser mesh of k-points changes it by 12%.", "Vzz at other sites: Mg1 +0.22, Mg2 −0.21, Ag1 −0.20, Ag2 −0.07. Vzz at Ag is unsure, since it changes much with the k-points.", "Spin–orbit coupling is left out, which can move the gradients at and beside Au.", "The number of sites follows from the structure, which the repeat holds, so it isn't checked.", "In our repeats of about 150 crystals, VASP's gradients of over 10²¹ V/m² at Os to Hg differed in size from those of our DFT code by a median 19%, and were the larger four times in five."]}], "notes_on_the_results": {"notes": ["In 10²¹ V/m², Vzz comes out as −0.17 (asymmetry 0.00) at Ag1 and −0.08 (asymmetry 0.00) at Ag2. That isn't given as a value, since it changes much with the k-points.", "At Au, a coarser mesh of k-points changes the gradient by 15%.", "By Löwdin's projections in our DFT code, Au's d orbitals hold 9.83 electrons, and dxy + dx²−y² − (dxz + dyz)/2 − dz² is 0.00, with z along the axis of Vzz. These counts move charge from anions to cations, so they compare only between sites with like neighbours, and to about 0.03 electron. A positive imbalance makes Vzz more positive, but uneven p orbitals, which aren't counted, often outweigh it.", "The gradient at Au is less sure than the known error says. Those of linear gold(I) were 11 to 38% too small, and those of square-planar gold(III) up to 1.9 mm/s off, most of all where the measured one is near zero.", "At Mg1 and Mg2, a coarser mesh of k-points may change the gradient by up to a quarter, or by 0.04 × 10²¹ V/m² where it is small."]}, "run_times": {"this_property": ["Our DFT code, r²SCAN single point with electric field gradients (8 atoms, 2,916 k-points): 50 s on 4 vCPUs (Intel Xeon).", "Our DFT code, r²SCAN single point with electric field gradients on a coarser k-mesh as a check (8 atoms, 1,372 k-points): 52 s on 4 vCPUs (Intel Xeon).", "Our DFT code, r²SCAN single point (8 atoms, 784 k-points): 13 s on 4 vCPUs (AMD EPYC).", "Together these used 7.7 vCPU-minutes."]}}